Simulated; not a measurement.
{"formula": "NpHTeI", "space_group": "R3m", "property": "plasma frequency and Fermi velocity", "method": {"name": "r²SCAN+rVV10", "program": "The DFT code and BoltzTraP2 26.3.1", "known_error": "In our tests on 28 metals, its plasma frequencies missed the measured ones by 13% in the median and were mostly too high, most of all in the magnets Fe and FeSn, at 1.7 and 2.6 times the measured."}, "notes": ["BoltzTraP2 interpolated the bands from 1392 irreducible k-points. The sums over the Fermi surface are at 300 K, without spin–orbit coupling. The plasma frequency is Drude's, unscreened. All electrons are taken to have one mean free path λ, which isn't calculated. Correlations that make electrons heavier are left out.", "In reality an actinide's 5f bands are much changed by spin–orbit coupling and by correlation, which are left out, so these figures are only a rough guide wherever those bands reach the Fermi level.", "These are the figures of the magnetic order that is given, and can change much with that order.", "The remaining notes are on the crystal's structure and ground state.", "A partly filled 5f shell has several states in r²SCAN, and a calculation can end in one that is up to 0.1 eV per atom above the lowest, with another gap and another ranking of the magnetic orders. In our tests, r²SCAN's volumes for metals with moments on uranium, plutonium or americium ran from 6% too small to 15% too large.", "The ground state's moments on neptunium are the spins alone, without the orbital moments that spin–orbit coupling brings. The real moments on neptunium, and their order, may be quite different, and in many such metals they vanish.", "DFT can miss strong correlation in the 5f bands of neptunium, so the real states at the Fermi level may be quite different.", "r²SCAN+rVV10 can give a metal moments that are too large, or that the real one lacks, and can choose the wrong order."], "caution": "The crystal's structure or ground state is in some doubt; see the notes after the results.", "structure": {"cell": {"a": 3.973, "c": 23.093}, "sites": [["Np", "3a", 0, 0, 0], ["H", "3a", 0, 0, 0.33], ["Te", "3a", 0, 0, 0.7565], ["I", "3a", 0, 0, 0.5713]], "relaxed_in": "r²SCAN+rVV10", "starting_structure": "a calculated one from the Alexandria database"}, "values": {"plasma_frequency_eV": 1.63, "rms_fermi_velocity_1e5_m_per_s": 2.54, "resistivity_times_mean_free_path_1e-16_ohm_m2": 49.3, "lowest_plasma_frequency_eV": 0.81, "highest_plasma_frequency_eV": 1.91, "resistivity_times_mean_free_path_along_best_axis_1e-16_ohm_m2": 36.8, "resistivity_times_mean_free_path_along_worst_axis_1e-16_ohm_m2": 154, "spin_polarisation_of_current_percent": 100}, "ground_state": {"method": "r²SCAN+rVV10", "program": "dft", "energy_above_hull_meV_per_atom": 134, "magnetic_order": "ferromagnetic", "kind_of_order_is_decided_in_this_method": false}, "notes_on_the_results": {"notes": ["The plasma frequency is 1.91 eV in the ab plane and 0.81 along c, with a root mean square of 1.63.", "The resistivity times λ is 36.8 × 10⁻¹⁶ Ω m² in the ab plane and 154 along c, with a harmonic mean of 49.3.", "The mean plasma frequency is 1.63 eV for the majority spin and 0.03 eV for the minority spin, which add in squares. In these sums the two spins have 0.41 and 0.00 states per eV and atom. With one relaxation time, the current's spin polarisation is 100%, in favour of the majority spin.", "The remaining notes are on the crystal's structure and ground state.", "The magnetic order is undecided, since an order that lay near or below parallel spins in rougher runs has no final run on this structure."]}, "run_times": {"this_property": ["r²SCAN+rVV10 single point with band energies, 5 runs (4 atoms, 2,268 k-points, spin-polarised): from 8.2 min (bands at 518 k-points) to 16 min (bands at 1,392 k-points) on 16 vCPUs (Intel Xeon), summing to 62 min.", "BoltzTraP2, band interpolation and Boltzmann transport, 3 runs (4 atoms, 6 bands): from 8 s (199 irreducible k-points) to 10 s (1,392 irreducible k-points) on 4 vCPUs (AMD EPYC), summing to 27 s.", "Together these used 17 vCPU-hours."]}}